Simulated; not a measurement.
{"formula": "KInP2O7", "space_group": "P2_1/c", "property": "surface energy and band edges", "of": {"face": "(1 1 0)", "termination": "O, with half a plane of K2O2 at 0.34 Å and K at 1.22 Å beneath it as cut"}, "method": {"name": "r²SCAN on a slab, with HSE06 for the band edges that are marked so", "program": "dft", "known_error": "In our tests on ten faces, ionisation energies were on average 0.4 eV off in HSE06 and 0.8 in r²SCAN, and up to 1.1 and 1.7 too low (MgO), and seven faces' affinities 0.3 and 0.4 eV off on average, and up to 0.9 and 1.2; the surface energy is untested."}, "notes": ["The band edges are the crystal's own, and leave out the face's states in the gap.", "The cut isn't flat, but goes round some atoms.", "The cut breaks 13.1 K–O (2.74 to 3.37 Å) and 3.7 In–O (2.12 to 2.15 Å) bonds per nm², for the two new faces together.", "The slab is bare and stoichiometric. A learned potential (PET-OMat) chose its cut and starting positions, from which r²SCAN relaxed it, with its middle held. A reconstruction may have been missed.", "The remaining notes are on the crystal's structure and ground state.", "The gap in r²SCAN is typically 20 to 30% too narrow, by our tests."], "caution": "Some of these results are doubtful; see the notes after them.", "values": {"surface_energy_J_per_m2": 0.54, "ionisation_energy_eV": 7.17, "electron_affinity_eV": 2.34, "ionisation_energy_hse06_eV": 8.05, "electron_affinity_hse06_eV": 2.04, "gap_at_face_eV": 3.72, "filled_surface_states_above_valence_top_eV": 0.8, "empty_surface_states_below_conduction_bottom_eV": 0.32, "tensile_surface_stress_averaged_over_directions_N_per_m": 0.7, "outer_atoms_move_out_from_slab_middle_A": {"O": 0.03}}, "structure": {"cell": {"a": 7.421, "b": 10.495, "c": 8.462, "beta": 106.81}, "sites": [["K", "4e", 0.1717, 0.1781, 0.0604], ["In", "4e", 0.2351, 0.5983, 0.2576], ["P", "4e", 0.1293, 0.6013, 0.8227], ["P", "4e", 0.4446, 0.6411, 0.6945], ["O", "4e", 0.0109, 0.0027, 0.2156], ["O", "4e", 0.0689, 0.7316, 0.7448], ["O", "4e", 0.1285, 0.5968, 0.999], ["O", "4e", 0.3235, 0.6075, 0.5229], ["O", "4e", 0.3427, 0.5757, 0.8192], ["O", "4e", 0.3586, 0.0846, 0.7611], ["O", "4e", 0.4623, 0.717, 0.2359]], "relaxed_in": "r²SCAN", "starting_structure": "a measured one from the Crystallography Open Database", "slab": {"atoms": 132, "thickness_A": 17.6, "surface_cell": {"a": 8.46, "b": 12.85, "gamma": 80.4}}}, "ground_state": {"method": "r²SCAN", "program": "dft", "energy_above_hull_meV_per_atom": 0, "magnetic_order": "none"}, "notes_on_the_results": {"notes": ["Relaxing moves K atoms by up to 1.3 Å, so the values are of a face that has rearranged, and may no longer end as it was cut.", "The gap at the face isn't converged with thickness: a thinner slab's is at most 3.38 eV."]}, "run_times": {"this_property": ["The learned potential PET-OMat, first guess at the structure, which DFT may not use (44 atoms): 10 s on 4 vCPUs (Intel Xeon).", "The learned potential PET-OMat, screening and relaxations of candidate slabs, 4 runs: from 3.1 min (at most 128 atoms, 1 face) to 20 min (at most 200 atoms, 8 faces) on 16 vCPUs, summing to 44 min.", "r²SCAN relaxation in a fixed cell, 5 runs (cell with vacuum): from 26 s (88 atoms, 6 k-points, 6 steps) to 3.7 min (132 atoms, 6 k-points, 8 steps) on 16 vCPUs, summing to 7.6 min.", "r²SCAN single point, 10 runs: from 9 s (44 atoms, 30 k-points) to 2.7 min (132 atoms, 6 k-points, cell with vacuum) on 16 vCPUs, summing to 7.8 min.", "r²SCAN single point with band energies, 2 runs (132 atoms, 6 k-points, bands at 17 k-points, cell with vacuum): 2.5 to 2.9 min each on 16 vCPUs (Intel Xeon).", "r²SCAN single point with band energies, 2 runs (44 atoms, bands at 1 k-point): 16 s (8 k-points) and 21 s (12 k-points) on 4 vCPUs (Intel Xeon).", "HSE06 single point, 3 runs: from 32 s (44 atoms, 8 k-points) to 3.1 min (88 atoms, 4 k-points, cell with vacuum) on 16 vCPUs (Intel Xeon), summing to 5.2 min.", "Together these used 19 vCPU-hours.", "These runs were for 3 cuts of its faces together."]}}